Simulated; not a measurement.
{"formula": "Cs3TlTe2O8", "space_group": "P-3m1", "property": "band gap", "method": {"name": "HSE06, without phonons or spin–orbit coupling, but for the values that name the coupling", "program": "dft", "known_error": "In our tests on 150 semiconductors to which it gave 1 to 4 eV, HSE06 missed the measured gap by 0.3 eV on average, and was up to about 1 eV too narrow in ionic ones."}, "notes": ["The change that spin–orbit coupling makes to the gap is from HSE06 made self-consistent with it."], "values": {"band_gap_eV": 3.9, "gap_type": "indirect", "valence_top_at": "H", "conduction_bottom_at": "A", "least_direct_gap_eV": 4.38, "least_direct_gap_at": "M", "band_gap_with_spin_orbit_eV": 3.85, "least_direct_gap_with_spin_orbit_eV": 4.34}, "structure": {"cell": {"a": 6.598, "c": 8.475}, "sites": [["Cs", "1a", 0, 0, 0], ["Cs", "2d", "1/3", "2/3", 0.3393], ["Tl", "1b", 0, 0, 0.5], ["Te", "2d", "1/3", "2/3", 0.7898], ["O", "2d", "1/3", "2/3", 1.0037], ["O", "6i", 0.1844, 0.8156, 0.7097]], "relaxed_in": "r²SCAN", "starting_structure": "a calculated one from the Alexandria database"}, "ground_state": {"method": "r²SCAN", "program": "dft", "energy_above_hull_meV_per_atom": 23, "band_gap_eV": 3.12, "band_gap_with_spin_orbit_eV": 3.07, "magnetic_order": "none"}, "run_times": {"this_property": ["HSE06 single point with band energies, 2 runs (14 atoms, 18 k-points): 7 s (bands at 2 k-points) and 13 s (bands at 1 k-point) on 16 vCPUs.", "HSE06+SOC single point with band energies (14 atoms, 18 k-points, bands at 1 k-point): 66 s on 16 vCPUs (Intel Xeon).", "Together these used 23 vCPU-minutes."]}}